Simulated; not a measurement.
{"formula": "Y11Ir4Zn9", "space_group": "Cmmm", "property": "orbital make-up of the electronic states", "method": {"name": "r²SCAN, with Löwdin's projections of the states", "program": "our DFT code", "known_error": "In our tests on 61 crystals, our DFT code and VASP agreed within 0.05 eV on a centre and 1 point on a share nine times in ten, but another choice of orbitals often changes a share by 10 to 60% of itself, and typically moves a centre by 0.1 eV, or by 0.3 for an early metal's d and 0.7 for a metal's p."}, "notes": ["Our DFT code projects the states on free atoms' orbitals, made orthogonal by Löwdin's method, and our own script averages over energy, so counts and shares are approximate.", "A shell's centre is the mean energy of the middle 80% of its filled states, over all its element's atoms, and its marks are the means around their 10% and 90% points. Its count includes its share of the bonds, so a formally empty shell has one too.", "In our tests against measurement (in arXiv:1505.05245 and arXiv:2007.11150), r²SCAN put the d states of Zn and Cd 1.6 to 3.2 eV too high.", "Energies are from the Fermi level, and states are counted down to −12 eV, or −17 for Y 4d and Zn 3d. A shell may have gaps between its marks, so its centre is a mean and needn't be a level. Weight in a distant band can pull a mark far out, and the centre too.", "Densities of states are of both spins, and are converged to about 5%, except beside narrow peaks and in dips. Those at the Fermi level are averaged over about 0.1 eV, so beside a steep edge they take in its tail.", "The rest of the states lies in shells that aren't named, such as most elements' outer s, or in no orbital, as between the atoms. Most metals' empty p shells aren't projected on, so their neighbours' counts and shares take in part of that weight.", "The d shell of Y is wide enough to take in part of the neighbours' states, so its weight in the filled states and at the Fermi level can be too high.", "These states are calculated without spin–orbit coupling, which would split Ir 5d."], "structure": {"cell": {"a": 13.72, "b": 20.371, "c": 3.714}, "sites": [["Y", "2a", 0, 0, 0], ["Y", "4g", 0.2809, 0, 0], ["Y", "4i", 0, 0.1722, 0], ["Y", "4i", 0, 0.3656, 0], ["Y", "8p", 0.248, 0.1679, 0], ["Ir", "8q", 0.1439, 0.4077, 0.5], ["Zn", "2c", 0.5, 0, 0.5], ["Zn", "8q", 0.1056, 0.265, 0.5], ["Zn", "8q", 0.1335, 0.0761, 0.5]], "relaxed_in": "r²SCAN", "starting_structure": "a guess, made by putting other elements into a known structure and scaling its cell"}, "values": {"filled_shells": {"Y 4d": {"electrons_per_atom": 2.4, "centre_eV": -2.06, "lower_mark_eV": -4.7, "upper_mark_eV": -0.3}, "Ir 5d": {"electrons_per_atom": 8.2, "centre_eV": -2.59, "lower_mark_eV": -3.7, "upper_mark_eV": -1.5}, "Zn 3d": {"electrons_per_atom": 9.9, "centre_eV": -7.17, "lower_mark_eV": -7.3, "upper_mark_eV": -7.0}}, "states_at_the_fermi_level_per_eV_per_atom": 0.51, "mean_states_per_eV_per_atom_in_ranges_from_the_fermi_level": {"−1.5 to 0 eV": 0.58, "−0.3 to 0 eV": 0.58, "0 to 0.3 eV": 0.53, "0 to 1.5 eV": 0.56}, "shares_at_the_fermi_level_percent": {"Y 4d": 62, "Ir 5d": 7, "Zn 3d": 1, "the rest": 30}, "states_at_the_fermi_level_per_eV_per_atom_of_its_element": {"Y 4d": 0.7, "Ir 5d": 0.23, "Zn 3d": 0.01}}, "ground_state": {"method": "r²SCAN", "program": "our DFT code", "energy_above_hull_meV_per_atom": 64, "magnetic_order": "none"}, "notes_on_the_results": {"notes": ["Within 1.5 eV of the Fermi level the density of states, per eV and atom and averaged over about 0.1 eV, is highest (0.69) at +0.95 eV. Within 1.5 eV of the Fermi level it is lowest (0.45) at −1.45 eV."]}, "run_times": {"this_property": ["Our DFT code, r²SCAN single point with density of states (24 atoms, 90 k-points, 648-point k-mesh for the density of states): 3.5 min on 16 vCPUs (Intel Xeon)."]}}